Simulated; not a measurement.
{"series": "A free film of tetragonal (P4₂/nmc) ZrO2 with (101) faces, 6 layers of cations thick, at its crystal's own lattice, with both faces ended alike, doped with 1 × (1 La for Zr and 1 interstitial H) in the cell", "what_changes": "the ending", "about": "These values are gathered from the members' own records, and the series may have further members that aren't given here. A pair of members is compared in the methods that have both. The methods disagree on it if two put it in opposite orders, each by more than any stated margin, and it's otherwise too close to tell if one is within that margin. Signs are counted likewise. A percentage is null where the mean size is within the margin. Agreement between methods doesn't show that they're right.", "quantities": [{"quantity": "the segregation energy from the middle to the top layer, in eV for each atom of the first-named dopant", "methods_and_checks": ["Single points, in VASP unless another code is named, on r²SCAN+rVV10 structures that the learned potential PET-MAD searched, at 0 K with static nuclei. One-shot HSE06 is HSE06's energy and levels on r²SCAN+rVV10's orbitals, without self-consistency. Each member is in the lowest form that was found to keep its phase and its dopants' depth, and their sites in those needn't be alike. r²SCAN+rVV10's segregation energies, against 4 estimated from annealed surfaces (Y in ZrO2 and Al2O3, Ca in MgO and Mg in Al2O3): 143% off on average (our mark is 50%), and 3 are too large in size; 4 of 4 have the right sign. This missed our marks. Their trends across dopants, and the solution energies, are unchecked. A search with twice the effort, from another seed, found a lower form, by over 0.05 eV a cell, in 3 of 35 of the dopants' depths that keep their phase. The largest gain was 1.05 eV a cell, or 70% of their mean solution energy."], "members": [{"member": "bare", "note": "Its record lists doubts.", "r²SCAN+rVV10": -2.557, "r²SCAN": -2.45, "PBEsol": -2.385, "LDA": -2.647, "one-shot HSE06": -2.511}, {"member": "2 × (H2O taken up) on each face", "note": "Its record lists doubts.", "r²SCAN+rVV10": -1.773, "r²SCAN": -1.596, "PBEsol": -1.769, "LDA": -2.22, "one-shot HSE06": -1.674}], "agreement": {"margin": 0.03, "all methods": {"on_each_member's_sign": {"agree": 2, "disagree": 0}, "on_each_pair's_order": {"agree": 1, "disagree": 0}}, "r²SCAN against r²SCAN+rVV10": {"on_each_member's_sign": {"agree": 2, "disagree": 0}, "on_each_pair's_order": {"agree": 1, "disagree": 0}, "mean_difference": 0.142, "mean_absolute_difference_as_percent_of_the_mean_size": 6.6, "mean_absolute_difference_in_changes_between_members_as_percent_of_their_mean_size": 8.9}, "PBEsol against r²SCAN+rVV10": {"on_each_member's_sign": {"agree": 2, "disagree": 0}, "on_each_pair's_order": {"agree": 1, "disagree": 0}, "mean_difference": 0.088, "mean_absolute_difference_as_percent_of_the_mean_size": 4.1, "mean_absolute_difference_in_changes_between_members_as_percent_of_their_mean_size": 21.4}, "LDA against r²SCAN+rVV10": {"on_each_member's_sign": {"agree": 2, "disagree": 0}, "on_each_pair's_order": {"agree": 1, "disagree": 0}, "mean_difference": -0.269, "mean_absolute_difference_as_percent_of_the_mean_size": 12.4, "mean_absolute_difference_in_changes_between_members_as_percent_of_their_mean_size": 45.5}, "one-shot HSE06 against r²SCAN+rVV10": {"on_each_member's_sign": {"agree": 2, "disagree": 0}, "on_each_pair's_order": {"agree": 1, "disagree": 0}, "mean_difference": 0.0725, "mean_absolute_difference_as_percent_of_the_mean_size": 3.3, "mean_absolute_difference_in_changes_between_members_as_percent_of_their_mean_size": 6.8}}}, {"quantity": "the segregation energy from the middle to the second layer, in eV for each atom of the first-named dopant", "methods_and_checks": ["Single points, in VASP unless another code is named, on r²SCAN+rVV10 structures that the learned potential PET-MAD searched, at 0 K with static nuclei. One-shot HSE06 is HSE06's energy and levels on r²SCAN+rVV10's orbitals, without self-consistency. Each member is in the lowest form that was found to keep its phase and its dopants' depth, and their sites in those needn't be alike. r²SCAN+rVV10's segregation energies, against 4 estimated from annealed surfaces (Y in ZrO2 and Al2O3, Ca in MgO and Mg in Al2O3): 143% off on average (our mark is 50%), and 3 are too large in size; 4 of 4 have the right sign. This missed our marks. Their trends across dopants, and the solution energies, are unchecked. A search with twice the effort, from another seed, found a lower form, by over 0.05 eV a cell, in 3 of 35 of the dopants' depths that keep their phase. The largest gain was 1.05 eV a cell, or 70% of their mean solution energy."], "members": [{"member": "bare", "note": "Its record lists doubts.", "r²SCAN+rVV10": -0.338, "r²SCAN": -0.321, "PBEsol": -0.432, "LDA": -0.545, "one-shot HSE06": -0.402}, {"member": "2 × (H2O taken up) on each face", "note": "Its record lists doubts.", "r²SCAN+rVV10": -0.459, "r²SCAN": -0.417, "PBEsol": -0.6, "LDA": -0.782, "one-shot HSE06": -0.496}], "agreement": {"margin": 0.03, "all methods": {"on_each_member's_sign": {"agree": 2, "disagree": 0}, "on_each_pair's_order": {"agree": 1, "disagree": 0}}, "r²SCAN against r²SCAN+rVV10": {"on_each_member's_sign": {"agree": 2, "disagree": 0}, "on_each_pair's_order": {"agree": 1, "disagree": 0}, "mean_difference": 0.0295, "mean_absolute_difference_as_percent_of_the_mean_size": 7.4, "mean_absolute_difference_in_changes_between_members_as_percent_of_their_mean_size": 20.7}, "PBEsol against r²SCAN+rVV10": {"on_each_member's_sign": {"agree": 2, "disagree": 0}, "on_each_pair's_order": {"agree": 1, "disagree": 0}, "mean_difference": -0.117, "mean_absolute_difference_as_percent_of_the_mean_size": 29.5, "mean_absolute_difference_in_changes_between_members_as_percent_of_their_mean_size": 38.8}, "LDA against r²SCAN+rVV10": {"on_each_member's_sign": {"agree": 2, "disagree": 0}, "on_each_pair's_order": {"agree": 1, "disagree": 0}, "mean_difference": -0.265, "mean_absolute_difference_as_percent_of_the_mean_size": 66.5, "mean_absolute_difference_in_changes_between_members_as_percent_of_their_mean_size": 95.9}, "one-shot HSE06 against r²SCAN+rVV10": {"on_each_member's_sign": {"agree": 2, "disagree": 0}, "on_each_pair's_order": {"agree": 1, "disagree": 0}, "mean_difference": -0.0505, "mean_absolute_difference_as_percent_of_the_mean_size": 12.7, "mean_absolute_difference_in_changes_between_members_as_percent_of_their_mean_size": 22.3}}}, {"quantity": "the segregation energy from the second to the top layer, in eV for each atom of the first-named dopant", "methods_and_checks": ["Single points, in VASP unless another code is named, on r²SCAN+rVV10 structures that the learned potential PET-MAD searched, at 0 K with static nuclei. One-shot HSE06 is HSE06's energy and levels on r²SCAN+rVV10's orbitals, without self-consistency. Each member is in the lowest form that was found to keep its phase and its dopants' depth, and their sites in those needn't be alike. r²SCAN+rVV10's segregation energies, against 4 estimated from annealed surfaces (Y in ZrO2 and Al2O3, Ca in MgO and Mg in Al2O3): 143% off on average (our mark is 50%), and 3 are too large in size; 4 of 4 have the right sign. This missed our marks. Their trends across dopants, and the solution energies, are unchecked. A search with twice the effort, from another seed, found a lower form, by over 0.05 eV a cell, in 3 of 35 of the dopants' depths that keep their phase. The largest gain was 1.05 eV a cell, or 70% of their mean solution energy."], "members": [{"member": "bare", "note": "Its record lists doubts.", "r²SCAN+rVV10": -2.22, "r²SCAN": -2.129, "PBEsol": -1.953, "LDA": -2.103, "one-shot HSE06": -2.109}, {"member": "2 × (H2O taken up) on each face", "note": "Its record lists doubts.", "r²SCAN+rVV10": -1.314, "r²SCAN": -1.179, "PBEsol": -1.169, "LDA": -1.438, "one-shot HSE06": -1.177}], "agreement": {"margin": 0.03, "all methods": {"on_each_member's_sign": {"agree": 2, "disagree": 0}, "on_each_pair's_order": {"agree": 1, "disagree": 0}}, "r²SCAN against r²SCAN+rVV10": {"on_each_member's_sign": {"agree": 2, "disagree": 0}, "on_each_pair's_order": {"agree": 1, "disagree": 0}, "mean_difference": 0.113, "mean_absolute_difference_as_percent_of_the_mean_size": 6.4, "mean_absolute_difference_in_changes_between_members_as_percent_of_their_mean_size": 4.9}, "PBEsol against r²SCAN+rVV10": {"on_each_member's_sign": {"agree": 2, "disagree": 0}, "on_each_pair's_order": {"agree": 1, "disagree": 0}, "mean_difference": 0.206, "mean_absolute_difference_as_percent_of_the_mean_size": 11.7, "mean_absolute_difference_in_changes_between_members_as_percent_of_their_mean_size": 13.5}, "LDA against r²SCAN+rVV10": {"on_each_member's_sign": {"agree": 2, "disagree": 0}, "on_each_pair's_order": {"agree": 1, "disagree": 0}, "mean_difference": -0.0035, "mean_absolute_difference_as_percent_of_the_mean_size": 6.8, "mean_absolute_difference_in_changes_between_members_as_percent_of_their_mean_size": 26.6}, "one-shot HSE06 against r²SCAN+rVV10": {"on_each_member's_sign": {"agree": 2, "disagree": 0}, "on_each_pair's_order": {"agree": 1, "disagree": 0}, "mean_difference": 0.124, "mean_absolute_difference_as_percent_of_the_mean_size": 7.0, "mean_absolute_difference_in_changes_between_members_as_percent_of_their_mean_size": 2.9}}}, {"quantity": "the solution energy in the middle, against the dopants' and the host's own compounds and free H2O at 0 K, in eV for each atom of the first-named dopant", "methods_and_checks": ["Single points, in VASP unless another code is named, on r²SCAN+rVV10 structures that the learned potential PET-MAD searched, at 0 K with static nuclei. One-shot HSE06 is HSE06's energy and levels on r²SCAN+rVV10's orbitals, without self-consistency. Each member is in the lowest form that was found to keep its phase and its dopants' depth, and their sites in those needn't be alike. r²SCAN+rVV10's segregation energies, against 4 estimated from annealed surfaces (Y in ZrO2 and Al2O3, Ca in MgO and Mg in Al2O3): 143% off on average (our mark is 50%), and 3 are too large in size; 4 of 4 have the right sign. This missed our marks. Their trends across dopants, and the solution energies, are unchecked. A search with twice the effort, from another seed, found a lower form, by over 0.05 eV a cell, in 3 of 35 of the dopants' depths that keep their phase. The largest gain was 1.05 eV a cell, or 70% of their mean solution energy."], "members": [{"member": "bare", "note": "Its record lists doubts.", "r²SCAN+rVV10": 0.282, "r²SCAN": 0.254, "PBEsol": 0.186, "LDA": 0.152, "one-shot HSE06": 0.276}, {"member": "2 × (H2O taken up) on each face", "note": "Its record lists doubts.", "r²SCAN+rVV10": 0.137, "r²SCAN": 0.082, "PBEsol": 0.078, "LDA": 0.109, "one-shot HSE06": 0.106}], "agreement": {"margin": 0.03, "all methods": {"on_each_member's_sign": {"agree": 2, "disagree": 0}, "on_each_pair's_order": {"agree": 1, "disagree": 0}}, "r²SCAN against r²SCAN+rVV10": {"on_each_member's_sign": {"agree": 2, "disagree": 0}, "on_each_pair's_order": {"agree": 1, "disagree": 0}, "mean_difference": -0.0415, "mean_absolute_difference_as_percent_of_the_mean_size": 19.8, "mean_absolute_difference_in_changes_between_members_as_percent_of_their_mean_size": 18.6}, "PBEsol against r²SCAN+rVV10": {"on_each_member's_sign": {"agree": 2, "disagree": 0}, "on_each_pair's_order": {"agree": 1, "disagree": 0}, "mean_difference": -0.0775, "mean_absolute_difference_as_percent_of_the_mean_size": 37.0, "mean_absolute_difference_in_changes_between_members_as_percent_of_their_mean_size": 25.5}, "LDA against r²SCAN+rVV10": {"on_each_member's_sign": {"agree": 2, "disagree": 0}, "on_each_pair's_order": {"agree": 1, "disagree": 0}, "mean_difference": -0.079, "mean_absolute_difference_as_percent_of_the_mean_size": 37.7, "mean_absolute_difference_in_changes_between_members_as_percent_of_their_mean_size": 70.3}, "one-shot HSE06 against r²SCAN+rVV10": {"on_each_member's_sign": {"agree": 2, "disagree": 0}, "on_each_pair's_order": {"agree": 1, "disagree": 0}, "mean_difference": -0.0185, "mean_absolute_difference_as_percent_of_the_mean_size": 8.8, "mean_absolute_difference_in_changes_between_members_as_percent_of_their_mean_size": 17.2}}}, {"quantity": "the solution energy in the top layer, against the dopants' and the host's own compounds and free H2O at 0 K, in eV for each atom of the first-named dopant", "methods_and_checks": ["Single points, in VASP unless another code is named, on r²SCAN+rVV10 structures that the learned potential PET-MAD searched, at 0 K with static nuclei. One-shot HSE06 is HSE06's energy and levels on r²SCAN+rVV10's orbitals, without self-consistency. Each member is in the lowest form that was found to keep its phase and its dopants' depth, and their sites in those needn't be alike. r²SCAN+rVV10's segregation energies, against 4 estimated from annealed surfaces (Y in ZrO2 and Al2O3, Ca in MgO and Mg in Al2O3): 143% off on average (our mark is 50%), and 3 are too large in size; 4 of 4 have the right sign. This missed our marks. Their trends across dopants, and the solution energies, are unchecked. A search with twice the effort, from another seed, found a lower form, by over 0.05 eV a cell, in 3 of 35 of the dopants' depths that keep their phase. The largest gain was 1.05 eV a cell, or 70% of their mean solution energy."], "members": [{"member": "bare", "note": "Its record lists doubts.", "r²SCAN+rVV10": -2.275, "r²SCAN": -2.196, "PBEsol": -2.198, "LDA": -2.495, "one-shot HSE06": -2.236}, {"member": "2 × (H2O taken up) on each face", "note": "Its record lists doubts.", "r²SCAN+rVV10": -1.636, "r²SCAN": -1.514, "PBEsol": -1.691, "LDA": -2.111, "one-shot HSE06": -1.568}], "agreement": {"margin": 0.03, "all methods": {"on_each_member's_sign": {"agree": 2, "disagree": 0}, "on_each_pair's_order": {"agree": 1, "disagree": 0}}, "r²SCAN against r²SCAN+rVV10": {"on_each_member's_sign": {"agree": 2, "disagree": 0}, "on_each_pair's_order": {"agree": 1, "disagree": 0}, "mean_difference": 0.1, "mean_absolute_difference_as_percent_of_the_mean_size": 5.1, "mean_absolute_difference_in_changes_between_members_as_percent_of_their_mean_size": 6.7}, "PBEsol against r²SCAN+rVV10": {"on_each_member's_sign": {"agree": 2, "disagree": 0}, "on_each_pair's_order": {"agree": 1, "disagree": 0}, "mean_difference": 0.011, "mean_absolute_difference_as_percent_of_the_mean_size": 3.4, "mean_absolute_difference_in_changes_between_members_as_percent_of_their_mean_size": 20.7}, "LDA against r²SCAN+rVV10": {"on_each_member's_sign": {"agree": 2, "disagree": 0}, "on_each_pair's_order": {"agree": 1, "disagree": 0}, "mean_difference": -0.348, "mean_absolute_difference_as_percent_of_the_mean_size": 17.8, "mean_absolute_difference_in_changes_between_members_as_percent_of_their_mean_size": 39.9}, "one-shot HSE06 against r²SCAN+rVV10": {"on_each_member's_sign": {"agree": 2, "disagree": 0}, "on_each_pair's_order": {"agree": 1, "disagree": 0}, "mean_difference": 0.0535, "mean_absolute_difference_as_percent_of_the_mean_size": 2.7, "mean_absolute_difference_in_changes_between_members_as_percent_of_their_mean_size": 4.5}}}, {"quantity": "the change in the top's vacuum level over the bottom's, with the dopants in the top layer, in eV", "methods_and_checks": [{"for": ["bare"], "about": "Single points, in VASP unless another code is named, on r²SCAN+rVV10 structures that the learned potential PET-MAD searched, at 0 K with static nuclei. One-shot HSE06 is HSE06's energy and levels on r²SCAN+rVV10's orbitals, without self-consistency. Each member is in the lowest form that was found to keep its phase and its dopants' depth, and their sites in those needn't be alike. It hasn't been checked against measurements. A search with twice the effort, from another seed, found a lower form, by over 0.05 eV a cell, in 3 of 35 of the dopants' depths that keep their phase. The largest gain was 1.05 eV a cell, or 70% of their mean solution energy. A doped film often has several nearly tied forms, and which is lowest can change the vacuum's step by 1 eV, or as much as its whole size."}, {"for": ["2 × (H2O taken up) on each face"], "about": "Single points, in VASP unless another code is named, on r²SCAN+rVV10 structures that the learned potential PET-MAD searched, at 0 K with static nuclei. One-shot HSE06 is HSE06's energy and levels on r²SCAN+rVV10's orbitals, without self-consistency. Each member is in the lowest form that was found to keep its phase and its dopants' depth, and their sites in those needn't be alike. It hasn't been checked against measurements. A search with twice the effort, from another seed, found a lower form, by over 0.05 eV a cell, in 3 of 35 of the dopants' depths that keep their phase. The largest gain was 1.05 eV a cell, or 70% of their mean solution energy. With hydrogen on the faces, the levels depend on which of several nearly tied arrangements is lowest. In 33 of our first 94 watered films with several forms, those within 0.1 eV of each other differed by over 0.5 eV in the vacuum's step, and by up to 1.9 eV, or 30% of an ionisation energy. A doped film often has several nearly tied forms, and which is lowest can change the vacuum's step by 1 eV, or as much as its whole size."}], "members": [{"member": "bare", "note": "Its record lists doubts.", "r²SCAN+rVV10": -1.17, "r²SCAN": -1.17, "PBEsol": -1.15, "LDA": -1.18}, {"member": "2 × (H2O taken up) on each face", "note": "Its record lists doubts.", "r²SCAN+rVV10": -0.52, "r²SCAN": -0.52, "PBEsol": -0.47, "LDA": -0.45}], "agreement": {"margin": 0.05, "all methods": {"on_each_member's_sign": {"agree": 2, "disagree": 0}, "on_each_pair's_order": {"agree": 1, "disagree": 0}}, "r²SCAN against r²SCAN+rVV10": {"on_each_member's_sign": {"agree": 2, "disagree": 0}, "on_each_pair's_order": {"agree": 1, "disagree": 0}, "mean_difference": 0.0, "mean_absolute_difference_as_percent_of_the_mean_size": 0.0, "mean_absolute_difference_in_changes_between_members_as_percent_of_their_mean_size": 0.0}, "PBEsol against r²SCAN+rVV10": {"on_each_member's_sign": {"agree": 2, "disagree": 0}, "on_each_pair's_order": {"agree": 1, "disagree": 0}, "mean_difference": 0.035, "mean_absolute_difference_as_percent_of_the_mean_size": 4.1, "mean_absolute_difference_in_changes_between_members_as_percent_of_their_mean_size": 4.6}, "LDA against r²SCAN+rVV10": {"on_each_member's_sign": {"agree": 2, "disagree": 0}, "on_each_pair's_order": {"agree": 1, "disagree": 0}, "mean_difference": 0.03, "mean_absolute_difference_as_percent_of_the_mean_size": 4.7, "mean_absolute_difference_in_changes_between_members_as_percent_of_their_mean_size": 12.3}}}]}